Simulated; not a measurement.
{"step": "CH2CH* → C2H2* + H*", "face": "Mo(111)", "about": "Part of a network of reactions for the thermal atomic layer deposition of Mo on itself. The slab was cut from the crystal at rev-vdW-DF2's lattice (a = 3.149 Å), and is 9.7 Å thick, with its lowest 50% of atoms held. In rev-vdW-DF2 its surface energy is 8% above that of the lowest face that was tried, (110). In rev-vdW-DF2's tests of this slab with Cl, CO and an adatom, a finer k-mesh than the energies' moved an energy of adsorption by up to 0.03 eV (1.5%), a wider cell (where the site was the same) by 0.010 eV (0.6%), and more held layers by 0.06 eV (3.7%), where the percentages are of those energies' mean size.", "method": "Plane-wave PAW DFT in our DFT code. rev-vdW-DF2 made the structures and vibrations, from starts that learned potentials proposed, and r²SCAN+rVV10, optB88-vdW and RPBE are single points on those structures. optB88-vdW is close kin to rev-vdW-DF2, so their agreement shows little, and RPBE has no dispersion, so it binds large fragments too weakly. A star marks what is adsorbed. Each fragment is alone in its cell on a clean face, where a film that grows is crowded and rough. Energies are electronic, with no zero-point energy unless they say so. The slab is Mo84, with its lowest 42 atoms held, in a cell of 1.20 nm² by 25 Å, with a dipole correction. Its k-mesh is 2×2 shifted for structures and 3×3 shifted for energies, which are extrapolated from a Gaussian smearing of 0.2 eV. Each energy had a search for lower electronic states. rev-vdW-DF2's also tested for a magnet, and the other methods have spin only where it found one. Wavenumbers are with the slab held still, so by the reduced mass the stretch of a bond to one of its atoms is too low, by up to about half where that atom is much the lighter. Reactants and products are each at their lowest found, and apart, from runs that aren't among those timed here. Atoms count as bonded within 1.22 times the sum of their covalent radii plus 0.1 Å, and hollows of different stacking aren't told apart.", "search": "The learned potential PET-MAD began 18 scans and 40 guesses with the bonds half made, and refined the lowest, which it also tried at 24 other places. Another learned potential climbed from 32 copies of the lowest tops. DFT tried 2 of the lowest paths, and a lower one may exist. Moves between sites and conformers are taken to be faster than the step. One calculator jumped between all these structures, which is the likely cause of any warning on its trajectory's energy.", "known_errors": ["Against 15 barriers of small molecules on Ru, Rh, Ir and NiAl, derived from measurements (three are those of functionals that match molecular beams, one of them RPBE), the mean absolute error was 0.41 eV (46% of the mean size) in rev-vdW-DF2, 0.50 (55%) in r²SCAN+rVV10, 0.35 (39%) in optB88-vdW and 0.16 (18%) in RPBE. On average rev-vdW-DF2 put the 7 from the gas 0.56 eV (77%) too low, the 5 splittings on the surface 0.29 eV (31%) too low and the 3 recombinations 0.28 eV (22%) too high. In rev-vdW-DF2, 29 differences between them of over 0.2 eV (0.87 on average) were 58% off, and 86% had the right sign. So rev-vdW-DF2 missed our pass mark (0.2 eV and 25%, with differences under 50% off and 85% right in sign). RPBE met it. Trends between faces are barely tested. No measured case had a halogen, a precursor or a large ligand, or was on Mo or a silicide.", "A random 162 steps were searched again on PET-MAD alone, about three times as hard and from another seed. In rev-vdW-DF2 its top was over 0.1 eV lower (about 14% of a typical barrier) in 24, and that much higher in 11. Only 10 of the lower ones were converged saddles that lead to the products, and those were at most 0.5 eV lower.", "As a test of the program alone, VASP made r²SCAN+rVV10 single points on the same structures for 1099 steps of smaller fragments without spin. Its barriers differed from our DFT code's by a mean 0.004 eV (0.6% of their mean size), and by at most 0.03."], "outcome": "The top is a saddle that was converged on DFT's forces, with a negative curvature along its mode. DFT relaxations from its two sides gave the structures before and after it. Those could stop at 0.05 eV/Å, so either may be a shelf and no true minimum.", "top_above_the_reactants_eV": {"rev-vdW-DF2": 0.2, "r²SCAN+rVV10": 0.19, "optB88-vdW": 0.41, "RPBE": 0.51, "range": "0.32 eV, 98% of their mean size (0.22 eV without RPBE)"}, "reaction_energy_eV": {"rev-vdW-DF2": -0.82, "r²SCAN+rVV10": -0.92, "optB88-vdW": -0.65, "RPBE": -0.54, "range": "0.38 eV, 52% of their mean size (0.27 eV without RPBE)", "signs": "agree"}, "rates": {"about": "By transition-state theory, at kT/h over the highest in free energy of the top and the two sides, with no tunnelling, diffusion or count of equivalent paths. Where two fragments meet, a constant is per site, and is to be multiplied by both coverages. The adsorbate's atoms vibrate harmonically on a rigid slab, with imaginary modes and those under 50 cm⁻¹ raised to that, which understates the entropy of what is loosely bound.", "°C": [200, 300, 400], "forward": {"rev-vdW-DF2_zero_point_change_to_the_top_eV": -0.18, "rev-vdW-DF2_prefactor_over_the_top_at_300_°C_per_s": "5.0e+12", "log10_rate_constant_per_s": {"rev-vdW-DF2": [12.3, 12.4, 12.5], "r²SCAN+rVV10": [12.5, 12.6, 12.6], "optB88-vdW": [10.2, 10.6, 11.0], "RPBE": [9.1, 9.7, 10.2], "range": [3.4, 2.9, 2.4], "range_without_RPBE": [2.3, 2.0, 1.6]}}, "backward": {"rev-vdW-DF2_zero_point_change_to_the_top_eV": -0.01, "rev-vdW-DF2_prefactor_over_the_top_at_300_°C_per_s": "6.8e+12", "log10_rate_constant_per_s": {"rev-vdW-DF2": [2.0, 3.9, 5.2], "r²SCAN+rVV10": [1.0, 3.1, 4.6], "optB88-vdW": [1.6, 3.6, 5.0], "RPBE": [1.7, 3.6, 5.0], "range": [1.0, 0.8, 0.6], "range_without_RPBE": [1.0, 0.8, 0.6]}}}, "in_rev-vdW-DF2": {"apart": {"CH2CH*": "C to 2 Mo (×2); H to 1 Mo", "C2H2*": "C to 4 Mo (×2)", "H*": "H to 2 Mo"}, "along_the_path": {"before": {"eV_against_the_top_on_the_structures_mesh": -0.08, "parting_C3–H4_Å": 1.2, "bonded": "C to 4 Mo (×2); H to 2 Mo"}, "top": {"eV_against_the_top_on_the_structures_mesh": 0.0, "parting_C3–H4_Å": 1.46, "bonded": "C to 4 Mo (×2); H to 2 Mo"}, "after": {"eV_against_the_top_on_the_structures_mesh": -0.91, "parting_C3–H4_Å": 2.91, "bonded": "C to 4 Mo (×2); H to 3 Mo"}}, "at_the_top": {"bonds_to_the_slab_Å": {"C1–Mo(s)": [2.23, 2.26, 2.28, 2.41], "C3–Mo(s)": [2.24, 2.32, 2.36, 2.4], "H4–Mo(s)": [1.97, 1.98]}, "own_bonds_Å": {"C1–H2": 1.13, "C1–C3": 1.49, "C3–H5": 1.13}, "bader_charge_e": -1.42, "bader_charges_e": {"C1": -0.69, "H2": -0.01, "C3": -0.55, "H4": -0.17, "H5": 0.01}, "work_function_eV": {"clean": 4.27, "with_it": 4.11}, "d_band_centre_of_the_bonded_atoms_when_clean_eV": -0.16, "largest_move_of_a_slab_atom_Å": 0.11, "wavenumbers_cm-1": "790i 296 300 345 426 481 674 832 920 1012 1018 1102 1281 2605 2637", "structure_Å": "C1 0.00 0.00 0.67; H2 0.59 -0.32 1.59; C3 -1.37 -0.59 0.70; H4 -2.43 0.35 1.06; H5 -1.52 -1.26 1.60; Mo(s) -0.56 -0.75 -1.38; Mo(s) 1.18 1.31 -0.69; Mo(s) 1.95 -1.26 0.03; Mo(s) -1.40 1.69 0.05; Mo(s) -3.20 -0.21 -0.68; Mo(s) -2.22 -2.72 0.02"}}, "run_times": ["a search for a fragment's poses with the learned potential PET-MAD (89 atoms): 166 s on 16 vCPUs (AMD EPYC).", "a search for a step's saddles with the learned potential PET-MAD (89 atoms): 630 s on 16 vCPUs (Intel Xeon).", "rev-vdW-DF2 search for a saddle and its ends in our DFT code, with the learned potential PET-MAD choosing the steps (89 atoms): 527 s on 16 vCPUs (AMD EPYC).", "rev-vdW-DF2 relaxation of a slab in our DFT code (84 atoms): 71 s on 16 vCPUs (Intel Xeon).", "rev-vdW-DF2 single point on a slab in our DFT code, with a search for lower electronic states, 3 runs (84 to 89 atoms): 55 to 929 s each on 16 vCPUs (AMD EPYC, Intel Xeon).", "r²SCAN+rVV10 single point on a slab in our DFT code, with a search for lower electronic states, 2 runs (84 to 89 atoms): 183 to 1,484 s each on 16 vCPUs (AMD EPYC, Intel Xeon).", "optB88-vdW single point on a slab in our DFT code, with a search for lower electronic states, 2 runs (84 to 89 atoms): 81 to 125 s each on 16 vCPUs (AMD EPYC, Intel Xeon).", "RPBE single point on a slab in our DFT code, with a search for lower electronic states, 2 runs (84 to 89 atoms): 113 to 168 s each on 16 vCPUs (Intel Xeon).", "searches for saddles and their ends with a learned potential, and not DFT (89 atoms): 16 s on one shared H100.", "rev-vdW-DF2 force constants of an adsorbate by finite differences in our DFT code (89 atoms): 609 s on 16 vCPUs (AMD EPYC)."]}